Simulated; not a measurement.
{"formula": "PrScGe", "space_group": "I4/mmm", "property": "electric field gradients and quadrupole couplings", "method": {"name": "r²SCAN", "program": "our DFT code", "known_error": "In our tests on 74 crystals, none a known magnet or with a U, 83 quadrupole couplings lay typically 10% from the measured ones, but small ones can be far off, and in four salts with nearly degenerate d orbitals Fe's Mössbauer splittings were mostly 1.6 to 3 times too large."}, "notes": ["The gradients are for atoms at rest. Vzz is the tensor's principal value of largest size. A coupling is the size of eQVzz/h, for the isotope's tabulated quadrupole moment Q (Stone, IAEA, INDC(NDS)-0833, 2021).", "The gradients are those of the magnetic state, whose order, uneven filling of the orbitals or slight distortion can give a site a gradient or an asymmetry that the structure's symmetry forbids. Where it makes a site's atoms differ, the largest is given. An NQR line leaves out the hyperfine field of that order, which would split it.", "In our tests on five metals of lanthanides with 4f in the core, each relaxed in both codes, our DFT code's and VASP's gradients at atoms other than the lanthanide and Pt differed by up to a quarter, and small ones and their asymmetries by more.", "Any hyperfine field from the 4f moments of Pr is left out.", "The remaining notes are on the crystal's structure and ground state.", "Pr is calculated as trivalent, with its 4f electrons held in the core, so their moment and levels are left out. Its PAW file is pslibrary's, regenerated with an added f projector that was set by agreement with VASP.", "r²SCAN can give a metal moments that are too large, or that the real one lacks, and can choose the wrong order."], "caution": "Some of these results are doubtful; see the notes after them.", "structure": {"cell": {"a": 4.337, "c": 16.121}, "sites": [["Pr", "4e", 0, 0, 0.1772], ["Sc", "4c", 0, 0.5, 0], ["Ge", "4e", 0, 0, 0.3795]], "relaxed_in": "r²SCAN", "starting_structure": "a calculated one from the Materials Project"}, "values": {"sites": {"Pr": {"Vzz_1e21_V_per_m2": null}, "Sc": {"Vzz_1e21_V_per_m2": 1.29, "asymmetry": 0.74, "Vzz_axis": "at right angles to c", "isotope": "45Sc", "quadrupole_coupling_size_MHz": 6.88, "highest_NQR_line_MHz": 1.39}, "Ge": {"Vzz_1e21_V_per_m2": -0.72, "asymmetry": 0.0, "isotope": "73Ge", "quadrupole_coupling_size_MHz": 3.41, "highest_NQR_line_MHz": 0.569}}}, "ground_state": {"method": "r²SCAN", "program": "our DFT code", "energy_above_hull_meV_per_atom": 0, "magnetic_order_without_4f_moments": "ferromagnetic"}, "notes_on_the_results": {"notes": ["In 10²¹ V/m², Vzz comes out as −1.08 (asymmetry 0.00) at Pr. That isn't given as a value, since the 4f electrons are frozen as a round shell, which leaves out their own gradient.", "At Ge, a coarser mesh of k-points may change the gradient by up to a quarter, or by 0.04 × 10²¹ V/m² where it is small."]}, "run_times": {"this_property": ["Our DFT code, r²SCAN single point with electric field gradients, 2 runs (6 atoms, spin-polarised): 30 s (1,600 k-points) and 42 s (2,700 k-points) on 16 vCPUs (AMD EPYC)."]}}